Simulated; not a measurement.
{"formula": "ErCo9Si2", "space_group": "I4_1/amd", "property": "Bader charges", "method": {"name": "r²SCAN, with Bader's analysis of the density", "program": "our DFT code", "known_error": "In our tests on ten compounds of lanthanides with 4f in the core, our DFT code's charge on the lanthanide was 0.03 to 0.08 e higher than VASP's, and no other element's differed by more."}, "notes": ["Sites are numbered by element in the order of the structure's list, and are given only where an element's atoms differ by 0.05 e or more.", "A Bader charge is not an oxidation state: in a salt it's usually smaller, and in an alloy it also counts how the atoms share the space.", "Our own script averages the atoms' charges, and gives any maximum of the density on a bond between two like atoms of a non-metal or metalloid to those atoms.", "Electrons between the atoms, as in an electride, count as an atom's unless the density has a maximum there.", "The remaining notes are on the crystal's structure and ground state.", "Er is calculated as trivalent, with its 4f electrons held in the core, so their moment and levels are left out. Its PAW file is pslibrary's, regenerated with an added f projector that was set by agreement with VASP.", "r²SCAN puts the magnetic metals Cr, Fe and Co too low in energy beside many of their compounds, so one that has been made can seem unstable, most of all where that element is among its competing phases.", "r²SCAN can give a metal moments that are too large, or that the real one lacks, and can choose the wrong order."], "values": {"mean_charges_e": {"Er": 1.69, "Co": -0.22, "Si": 0.15}, "charges_of_unlike_sites_e": {"Co1": -0.03, "Co2": -0.24}, "mean_basin_volumes_Å3": {"Er": 14.4, "Co": 11.9, "Si": 11.4}}, "structure": {"origin_choice": 2, "cell": {"a": 9.541, "c": 6.353}, "sites": [["Er", "4a", 0, 0.75, 0.125], ["Co", "4b", 0, 0.25, 0.375], ["Co", "32i", 0.1213, 0.0431, 0.1866], ["Si", "8d", 0, 0, 0.5]], "relaxed_in": "r²SCAN", "starting_structure": "a calculated one from the Materials Project"}, "ground_state": {"method": "r²SCAN", "program": "our DFT code", "energy_above_hull_meV_per_atom": 92, "magnetic_order_without_4f_moments": "ferromagnetic"}, "run_times": {"this_property": ["Our DFT code, r²SCAN single point with Bader charges (24 atoms, 320 k-points, spin-polarised): 1.8 min on 16 vCPUs (AMD EPYC)."]}}